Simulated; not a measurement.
{"formula": "PtSnSe", "space_group": "Pca2_1", "property": "point defect", "of": {"defect": "Se vacancy"}, "method": {"name": "r²SCAN supercell at one k-point, searched from several starting structures in PBEsol, corrected for its size, and set against HSE06's band edges", "program": "VASP 6.6.1, with our DFT code for the band edges and the permittivity, and pydefect 0.10.1 for the correction", "known_error": "Seven anion vacancies' levels were 0.6 eV from measured ones on average; formation energies were 0.5 eV off for Schottky and Frenkel pairs, nearly all in halides, and a like calculation of neutral oxygen vacancies was 0.8 eV off."}, "notes": ["Charges from +2 to −2 were calculated, in a supercell of 48 atoms whose images lie 10.9 Å apart. There, at one mean-value k-point, away from Γ, VASP relaxed 14 defect structures with PBEsol, and then, with r²SCAN, the best at each charge that the defect held. A relaxation stops, often at its first step in the second functional, once it is predicted to gain under 4 meV more in the first or 8 meV in the second, and that gain is counted. One that runs out of steps may have up to 50 meV left. The size correction (after Kumagai and Oba) uses a static permittivity of 25 to 29 by axis."], "caution": "The crystal's structure or ground state is in some doubt; see the notes after the results.", "values": {"host_band_gap_eV": 0.64, "stable_charges": [2, 0], "further_charges_may_be_stable": true, "transition_levels": [{"charges": "+2/0", "above_valence_band_eV": 0.42, "below_conduction_band_eV": 0.23}], "formation_energy_with_fermi_level_at_valence_band_top_eV": {"+2": 1.35, "+1": 1.82, "0": 2.18}, "formation_energy_with_fermi_level_in_mid_gap_eV": 1.99, "growth_for_these_energies": {"favours_the_defect": "most", "chemical_potentials_from_elements_at_0_K_eV": {"Se": -0.7}, "in_equilibrium_with": ["solid PtSn from the Materials Project"]}, "opposite_growth": {"chemical_potentials_from_elements_at_0_K_eV": {"Se": -0.31}, "in_equilibrium_with": ["solid PtSnSe₄ from our own calculations"], "adds_to_formation_energy_eV": 0.39}, "capture_of_a_carrier": {"charge_before": 0, "captures": "hole", "zero_phonon_line_eV": 0.37, "relaxation_energy_eV": 0.19, "mean_phonon_energy_meV": 10, "huang_rhys_factor": 18.6, "classical_barrier_to_nonradiative_capture_eV": 0.04, "emission_peak_if_radiative_eV": null, "emission_width_at_300_K_eV": null}}, "structure": {"cell": {"a": 6.319, "b": 6.335, "c": 6.297}, "sites": [["Pt", "4a", 0.0009, 0.2457, 0], ["Sn", "4a", 0.1207, 0.6276, 0.1201], ["Se", "4a", 0.1223, 0.1286, 0.3783]], "relaxed_in": "r²SCAN", "starting_structure": "a calculated one from the Materials Cloud three-dimensional crystals database, as copied in the data set Massive Atomic Diversity"}, "ground_state": {"method": "r²SCAN", "program": "our DFT code", "energy_above_hull_meV_per_atom": 0, "magnetic_order": "none"}, "notes_on_the_results": {"notes": ["Aligned by the mean electrostatic potential, HSE06's valence-band top lies 0.18 eV below r²SCAN's, and its conduction-band bottom 0.03 eV above r²SCAN's, whose gap is 0.43 eV with the supercell's settings. These values leave out spin–orbit coupling, which hardly changes the ground state's gap. Unless it is said below, a deep level stays put while those edges move, so its depth changes by that edge's shift.", "The level (+2/0) takes more than one electron at once, but there the charge +1 lies 0.05 eV higher, so near that a negative U isn't shown.", "At a charge of 0, its 3 nearest Pt (at first 2.61 Å away) move about 0.05 Å outwards, and its nearest Sn (at first 2.66 Å away) moves about 0.45 Å inwards. At a charge of +2, its 3 nearest Pt (at first 2.61 Å away) move about 0.1 Å outwards, and its nearest Sn (at first 2.66 Å away) moves about 0.2 Å outwards.", "At a charge of 0 the defect can capture a hole from the valence-band top, which frees 0.37 eV. The atoms then move, by 4.8 amu^½ Å in mass-weighted distance, and give 0.19 eV to phonons, so the emission peaks at 0.17 eV. By the forces that set off that motion, the phonons' mean energy is 10 meV, and so the Huang–Rhys factor is 19. That makes the band 0.11 eV wide at half its height in the cold, and 0.24 eV at 300 K. The two states' parabolas cross 0.04 eV up, which is the classical barrier to capture without light. Any error in HSE06's gap passes into these energies. This capture is at the level (+1/0), 0.37 eV above the valence-band top and 0.28 eV below the conduction-band bottom. That isn't among the levels above, since the state at a charge of +1 misses being stable by 0.05 eV where it comes nearest. In that state, with one unpaired electron, its 3 nearest Pt (at first 2.61 Å away) move about 0.1 Å outwards, and its nearest Sn (at first 2.66 Å away) moves about 0.05 Å inwards. Stiff modes rule the phonons' mean energy, so the Huang–Rhys factor is a lower bound. By these energies so much of what the capture frees goes to phonons that it would hardly give light, so its peak and width are only for information. In our tests in GaN, this method's emission peaks were 0.15 to 0.9 eV too low.", "The remaining notes are on the crystal's structure and ground state.", "In r²SCAN, a gap as narrow as this crystal's is often half the real one, or less."]}, "run_times": {"this_property": ["Our DFT code, r²SCAN single point (12 atoms, 36 k-points): 12 s on 4 vCPUs (AMD EPYC).", "Our DFT code, HSE06 single point with band energies, 2 runs (12 atoms, 54 k-points): 1.8 min (bands at 1 k-point) and 2.9 min (bands at 6 k-points) on 16 vCPUs (AMD EPYC).", "Our DFT code, HSE06 single point (12 atoms, 54 k-points): 75 s on 16 vCPUs (AMD EPYC).", "Our DFT code, r²SCAN single point with band energies (12 atoms, 5×5×5 k-mesh, bands at 4 k-points): 19 s on 4 vCPUs (AMD EPYC).", "Our DFT code, r²SCAN DFPT Γ-point phonons, permittivity and Born charges with their ground state (12 atoms, 150 k-points, 576-point k-mesh for the density and further k-points of its own for the field's response): 5.6 min on 16 vCPUs (AMD EPYC).", "pydefect, finite-size charge corrections, 15 runs: 2 to 3 s each on 4 vCPUs, summing to 32 s.", "Its runs, timed or not, include those on the perfect crystal, and any on an element, but not those behind its hull of competing phases."]}}